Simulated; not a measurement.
{"formula": "HfNi3", "space_group": "R-3m", "property": "relaxed structure and formation energy", "method": {"name": "r²SCAN", "program": "dft", "known_error": "On alloys and other crystals with few anions or none in our tests, it missed measured formation enthalpies by 0.05 eV per atom and volumes by 1.5% on average. Its competing phases and elements may have used one too. Put on one zero, their energies agreed within 0.13 meV per atom in nine of ten, but about one magnetic run in fifty ended in another state."}, "notes": ["A learned potential took the relaxation's first steps, and DFT finished it. No distortion of lower symmetry was looked for, except any that an order of spins or orbitals brings, so the crystal may be unstable against one.", "The values with spin–orbit coupling rest on a further run, with no atom moved. All the others leave it out.", "The hull is built from a list of measured and predicted phases of these elements, in the same method. Most of those were relaxed by a learned potential and then loosely by DFT, which in a few left the potential's cell as it was.", "In our tests the cohesive energies of 22 transition metals missed by 0.4 eV per atom on average, and a compound carries its elements' errors in proportion.", "The states at the Fermi level are averaged over about 0.1 eV.", "A label such as Hf1 counts that element's sites, in the structure's order.", "The formation energy is relative to hcp Hf and ferromagnetic fcc Ni."], "values": {"formation_energy_eV_per_atom": -0.498, "energy_above_hull_meV_per_atom": 0, "cohesive_energy_eV_per_atom": 5.58, "band_gap_eV": 0.0, "states_at_fermi_level_per_eV_per_atom": 0.24, "unenhanced_sommerfeld_coefficient_mJ_per_K2_per_mol_of_atoms": 0.57, "density_g_per_cm3": 11.7, "volume_Å3_per_atom": 12.58, "magnetic_order": "none", "formation_energy_with_spin_orbit_eV_per_atom": -0.504, "band_gap_with_spin_orbit_eV": 0.0, "states_at_fermi_level_with_spin_orbit_per_eV_per_atom": 0.24, "dimensions_of_bonding": 3, "is_polar": false, "nearest_neighbours_Å": {"Ni–Ni": 2.43, "Hf–Ni": 2.62}, "neighbours": {"Hf1": "12 Ni (6 at 2.62 and 6 at 2.65 Å) [cuboctahedron]", "Hf2": "12 Ni (6 at 2.62, 3 at 2.63 and 3 at 2.66 Å) [anticuboctahedron]", "Ni1": "8 Ni (4 at 2.56 and 4 at 2.62 Å) and 4 Hf (2 at 2.62 and 2 at 2.66 Å) [cuboctahedron]", "Ni2": "8 Ni at 2.43 to 2.80 Å and 4 Hf (2 at 2.62, 1 at 2.63 and 1 at 2.65 Å) [anticuboctahedron]"}, "shortest_distances_of_other_pairs_Å": {"Hf–Hf": 3.61}, "lowest_mixture_of_other_formulas": [{"formula": "Hf8Ni21", "space_group": "P-1", "share_of_atoms": 0.518, "formation_energy_eV_per_atom": -0.456, "structure_is_from": "the Materials Project"}, {"formula": "Hf2Ni7", "space_group": "C2/m", "share_of_atoms": 0.482, "formation_energy_eV_per_atom": -0.429, "structure_is_from": "the Materials Project"}], "energy_above_that_mixture_meV_per_atom": -55}, "measured": ["Measured on HfNi3 (P63/mmc): formation enthalpy -200 kJ/mol.", "Measured on HfNi3 (P63/mmc): formation enthalpy -200 kJ/mol, or -0.52 eV per atom."], "structure": {"cell": {"a": 5.235, "c": 19.082}, "sites": [["Hf", "3a", 0, 0, 0], ["Hf", "6c", 0, 0, 0.2185], ["Ni", "9e", 0.5, 0, 0], ["Ni", "18h", 0.1551, 0.8449, 0.5567]], "relaxed_in": "r²SCAN", "before_relaxation": {"source": "a calculated one from the Materials Project", "space_group": "R-3m", "cell": {"a": 5.219, "c": 19.084}, "sites": [["Hf", "3a", 0, 0, 0], ["Hf", "6c", 0, 0, 0.2188], ["Ni", "9e", 0.5, 0, 0], ["Ni", "18h", 0.1559, 0.8441, 0.5566]]}}, "notes_on_the_results": {"notes": ["Another structure of this formula, in space group P6_3/mmc, lies 3 meV per atom below the crystal, which counts as a tie, and has nearly the same volume.", "The relaxed crystal is itself among the listed phases, one from the Materials Project, and the Materials Project or the COD lists a sample in its space group.", "No lower state came from starting with parallel spins.", "It has no gap, as the valence and conduction bands overlap, by at least 0.68 eV.", "With spin–orbit coupling it has no gap, as the valence and conduction bands overlap by at least 0.59 eV. Without it there is none, as they overlap by at least 0.68 eV. The two overlaps come from different k-points, so a change in them needn't all be the coupling's."]}, "run_times": {"relaxation_and_ground_state": ["r²SCAN single point, 5 runs (12 atoms): from 8 s (245 k-points, light settings) to 41 s (245 k-points, spin-polarised, light settings) on 4 vCPUs, summing to 1.7 min.", "r²SCAN relaxation (12 atoms, 245 k-points, 6 steps): 8 s on 16 vCPUs (AMD EPYC).", "r²SCAN single point with band energies, 3 runs (12 atoms, 320 k-points): from 14 s (bands at 37 k-points) to 24 s (bands at 165 k-points) on 4 vCPUs, summing to 58 s.", "r²SCAN single point with band energies (12 atoms, 320 k-points, bands at 551 k-points): 17 s on 16 vCPUs (AMD EPYC).", "r²SCAN single point with density of states (12 atoms, 196 k-points, 1,568-point k-mesh for the density of states): 28 s on 4 vCPUs (Intel Xeon 6975P-C).", "r²SCAN+SOC single point with density of states (12 atoms, 196 k-points, 1,568-point k-mesh for the density of states): 25 s on 16 vCPUs (AMD EPYC).", "r²SCAN+SOC single point with band energies (12 atoms, 196 k-points, bands at 11 k-points): 57 s on 4 vCPUs (Intel Xeon 6975P-C).", "Together these used 30 vCPU-minutes."]}}